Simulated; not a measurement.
{"formula": "BaPdTe", "space_group": "I4_1md", "property": "Seebeck coefficient against doping and temperature", "of": {"carriers": "electrons"}, "method": {"name": "Boltzmann equation at a constant relaxation time, on r²SCAN's bands with spin–orbit coupling and without rVV10", "program": "The DFT code and BoltzTraP2 26.3.1", "known_error": "In our tests on 18 doped crystals with gaps under 1 eV in r²SCAN, it missed 76 measured coefficients by 24 μV/K in the median, and nine in ten by under 100. Our checks add no k-points between the lines that a note describes, so a value can occasionally be off by several times what they show, above all where many bands cross near an edge, as in a supercell."}, "notes": ["Each mass is that of one parabolic band with as many electrons and the same conductivity or Seebeck coefficient. Those are of the electrons alone, and count the undoped crystal's own among them.", "The values without an axis are for grains of all orientations side by side.", "While one sign of carrier conducts, the coefficient depends on how the relaxation time changes with energy, and not on its length. The second set of values has scattering in proportion to the density of states, which in doped crystals missed measurements by more, nearly always falling short, and sometimes had the wrong sign.", "Doping only moves the Fermi level in the static crystal's bands, which is crude at 10²¹ per cm³. Phonon drag and polarons are left out, and whether the crystal can be so doped or so heated isn't calculated.", "The remaining notes are on the crystal's structure and ground state.", "Without spin–orbit coupling, a narrow gap in r²SCAN+rVV10 of a compound of Sb, Te, Hg or Tl can be too wide as well as too narrow."], "caution": "Some of these results are doubtful; see the notes after them.", "structure": {"cell": {"a": 4.625, "c": 16.292}, "sites": [["Ba", "4a", 0, 0, 0], ["Pd", "4a", 0, 0, 0.4178], ["Te", "4a", 0, 0, 0.584]], "relaxed_in": "r²SCAN+rVV10", "starting_structure": "a calculated one from the Alexandria database"}, "values": {"net_doping_per_cm3": [1e+18, 1e+19, 1e+20, 1e+21], "seebeck_coefficient_microvolt_per_K": {"300 K": [-396, -255, -204, -112], "600 K": [-464, -500, -326, -164], "900 K": [121, -194, -371, -192]}, "seebeck_coefficient_with_scattering_by_density_of_states_microvolt_per_K": {"300 K": [-271, -104, 27, 10], "600 K": [-437, -274, -93, 10], "900 K": [-132, -253, -174, -36]}, "seebeck_coefficient_by_axis_microvolt_per_K": {"a": {"300 K": [-413, -272, -211, -108], "600 K": [-575, -505, -326, -161], "900 K": [-9, -303, -374, -192]}, "c": {"300 K": [-363, -218, -184, -127], "600 K": [-237, -488, -325, -172], "900 K": [275, -2, -363, -193]}}, "conductivity_over_relaxation_time_1e18_per_ohm_m_s": {"300 K": [0.076, 0.6, 3.3, 23], "600 K": [0.038, 0.29, 2.7, 24], "900 K": [0.44, 0.46, 2.4, 23]}, "conductivity_over_relaxation_time_by_axis_1e18_per_ohm_m_s": {"a": {"300 K": [0.075, 0.61, 3.7, 26], "600 K": [0.038, 0.32, 3.0, 26], "900 K": [0.36, 0.44, 2.7, 25]}, "c": {"300 K": [0.077, 0.56, 2.5, 18], "600 K": [0.038, 0.24, 2.1, 19], "900 K": [0.6, 0.5, 2.0, 18]}}, "undoped_seebeck_coefficient_microvolt_per_K": {"300 K": null, "600 K": 224, "900 K": 157}, "undoped_seebeck_coefficient_with_scattering_by_density_of_states_microvolt_per_K": {"300 K": -955, "600 K": -330, "900 K": -107}, "undoped_seebeck_coefficient_by_axis_microvolt_per_K": {"a": {"300 K": -630, "600 K": -36, "900 K": 33}, "c": {"300 K": null, "600 K": 456, "900 K": 298}}, "undoped_conductivity_over_relaxation_time_1e18_per_ohm_m_s": {"300 K": 2e-05, "600 K": 0.028, "900 K": 0.45}, "undoped_conductivity_over_relaxation_time_by_axis_1e18_per_ohm_m_s": {"a": {"300 K": 1.3e-05, "600 K": 0.02, "900 K": 0.36}, "c": {"300 K": null, "600 K": 0.045, "900 K": 0.63}}, "undoped_carriers_of_each_sign_per_cm3": {"300 K": 140000000000000.0, "600 K": 3.3e+17, "900 K": 6.1e+18}, "fermi_level_above_the_conduction_band_bottom_eV": {"300 K": [-0.04, 0.03, 0.1, 0.19], "600 K": [-0.21, -0.1, 0.02, 0.17], "900 K": [-0.28, -0.23, -0.07, 0.14]}, "conductivity_mass_in_electron_masses": {"300 K": [0.37, 0.47, 0.85, 1.2], "600 K": [0.95, 0.97, 1.0, 1.2], "900 K": [1.1, 1.1, 1.2, 1.2]}, "seebeck_mass_in_electron_masses": {"300 K": [0.47, 0.71, 2.1, 4.2], "600 K": [2.5, 2.5, 2.9, 3.5], "900 K": [2.9, 2.9, 3.0, 3.0]}, "highest_power_factor_over_relaxation_time_1e10_W_per_m_K2_s": {"300 K": 30, "600 K": 64, "900 K": 84}, "doping_at_that_power_factor_per_cm3": {"300 K": 1e+21, "600 K": 1e+21, "900 K": 1e+21}, "seebeck_coefficient_at_that_power_factor_microvolt_per_K": {"300 K": -112, "600 K": -164, "900 K": -192}, "gap_of_these_bands_eV": 0.61}, "ground_state": {"method": "r²SCAN+rVV10", "program": "dft", "energy_above_hull_meV_per_atom": 60, "magnetic_order": "none"}, "notes_on_the_results": {"notes": ["The undoped crystal's own electrons and holes change the coefficient by 10 μV/K or more up to 10¹⁸ per cm³ at 600 K and up to 10¹⁹ at 900 K, and the second set's often at heavier doping and lower temperature too. Those values, of which some even have their sign reversed, hang on the gap, and on giving electrons and holes the same relaxation time. r²SCAN usually makes a gap too narrow. HSE06 gives these bands a gap of 1.08 eV.", "The bands have a gap of 0.61 eV, against a gap of 0.61 eV without spin–orbit coupling.", "Within 0.3 eV of their bottom, the conduction bands have minima at Γ (one valley), at a point near k = (0.45, 0.45, 0) (one valley, in one spin–orbit branch, 0.12 eV higher), at a point near k = (0.43, 0, 1) (4 valleys, in one spin–orbit branch, 0.14 eV higher), at a point near k = (0.5, 0.4, 0.5) (one valley, in one spin–orbit branch, 0.15 eV higher) and further off at other points. Here k is in the reciprocal axes of the conventional cell. Valleys with a barrier of under 15 meV between them count as one. Where the coupling parts the spins, a valley that is named for a point may lie beside it. Where two bands cross, the interpolation can make the crossing look like a valley.", "The sums count the calculated bands' states within 1.2 eV of the band edges, with BoltzTraP2's limit on the Fermi function's argument (fd._FD_XMAX) set to 60. For the second set, our script finds the mean squared velocity at each energy in bins of 0.005 meV, on up to eight randomly shifted k-meshes.", "BoltzTraP2 interpolated the bands from 1,512 k-points that symmetry leaves distinct, and misses further points near the edges by about 1 meV. The crystal's lattice planes lie up to 8.1 Å apart, so each k-point near a band edge was put on a line of 12 across the zone, at right angles to those planes. As a check, the sums were repeated with lines of half as many, and with a Fourier series that is smoother from one line to the next, each time with other random shifts. That changes the given tables of Seebeck coefficients and conductivities by 5% or less, with a coefficient's size taken as at least 86 μV/K and at most 500. Any that it changes by over 5%, or doesn't give, is null, as is an axis's coefficient wherever its conductivity is. So is any mass or power factor that rests on one, or itself changes by over 10%, or whose best doping isn't settled.", "The undoped values hang on the gap, and the coefficient above all on the assumption that electrons and holes have the same relaxation time. At 600 and 900 K the two sets disagree even in its sign, so the bands alone don't settle it. At 300 K they hold only for a perfect crystal, since a real one's defects can outnumber so few carriers.", "The highest power factor is sought among the dopings of 10¹⁷ to 10²¹ per cm³ that give the coefficient the carriers' own sign, and leave the Fermi level within 0.5 eV of the gap. At 300, 600 and 900 K it is still rising at one of those limits.", "The remaining notes are on the crystal's structure and ground state.", "Another structure of this formula, one from Alexandria in space group P6_3/mmc, lies 11 meV per atom below the crystal."]}, "run_times": {"this_property": ["r²SCAN single point, 2 runs (6 atoms): 8 s (75 k-points) and 12 s (243 k-points) on 4 vCPUs (AMD EPYC).", "r²SCAN single point with band energies, 2 runs (6 atoms, 147 k-points): 10 s (bands at 9 k-points) and 23 s (bands at 87 k-points) on 4 vCPUs (AMD EPYC).", "r²SCAN+SOC single point with band energies, 4 runs (6 atoms, 100 k-points): from 7 s (bands at 30 k-points) to 33 s (bands at 124 k-points) on 16 vCPUs, summing to 73 s.", "r²SCAN+SOC single point with band energies, 5 runs (6 atoms, 100 k-points): from 2.0 min to 5.5 min (both of those: bands at 225 k-points) on 4 vCPUs (Intel Xeon), summing to 20 min.", "BoltzTraP2, band interpolation and Boltzmann transport, 3 runs (6 atoms, 10 bands): from 36 s to 68 s (both of those: 1,512 irreducible k-points) on 4 vCPUs (AMD EPYC), summing to 2.6 min.", "BoltzTraP2, band interpolation and search for valleys (6 atoms, 10 bands, 390 irreducible k-points): 11 s on 4 vCPUs (AMD EPYC).", "Together these used 1.9 vCPU-hours."]}}